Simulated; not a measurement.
{"formula": "Tl2MnF5·H2O", "space_group": "Cmcm", "property": "surface energy and band edges", "of": {"face": "(1 0 0)", "termination": "Tl, with F at 0.12 Å beneath it as cut"}, "method": {"name": "r²SCAN+U+rVV10 (U = 1.7 eV on Mn) on a slab", "program": "dft", "known_error": "Magnets with a gap are untested, and on ten faces of other crystals ionisation energies were on average 0.8 eV too low in r²SCAN and 0.4 eV off in HSE06, and up to 1.7 and 1.1 too low. No slab in those tests had a U."}, "notes": ["The slab was started in the crystal's magnetic order, and no other was tried at the face.", "The moments are sizes, for each element's outermost atoms, however deep those lie. Each is within a sphere whose radius is about 0.4 of its atom's shortest bond, so a change in that bond at the face changes the value by that alone.", "The cut breaks 12.3 Tl–F (2.77 Å) bonds per nm², for the two new faces together.", "In the slab's middle, the orbitals that have a U started from the crystal's own filling. Near its faces they went on from a thinner slab's, which had started from that too. The free atoms were slightly shaken. The outer ions' other fillings weren't searched, and one may lie lower.", "The slab is bare and stoichiometric. A learned potential (PET-OMat) chose its cut and starting positions, from which r²SCAN+U+rVV10 relaxed it, with its middle held. A reconstruction may have been missed.", "The remaining notes are on the crystal's structure and ground state.", "In our tests on five chlorides and bromides, the gap in r²SCAN with a U was up to 1.5 eV too narrow. We have tested no fluoride, whose gap may be several eV too narrow.", "r²SCAN+U+rVV10 can choose the wrong magnetic order, or give one to a crystal that really has none."], "structure": {"cell": {"a": 9.336, "b": 7.719, "c": 8.394}, "sites": [["Tl", "8g", 0.2112, 0.293, 0.25], ["Mn", "4a", 0, 0, 0], ["O", "4c", 0, 0.5426, 0.25], ["H", "8f", 0, 0.3816, 0.6565], ["F", "4c", 0, -0.0048, 0.25], ["F", "8e", 0.1988, 0, 0], ["F", "8f", 0, 0.243, 0.005]], "relaxed_in": "r²SCAN+U+rVV10 (U = 1.7 eV on Mn)", "starting_structure": "a calculated one from the Materials Project", "slab": {"atoms": 110, "thickness_A": 23.3, "surface_cell": {"a": 7.72, "b": 8.39, "gamma": 90.0}}}, "values": {"surface_energy_J_per_m2": 0.3, "ionisation_energy_eV": 6.07, "electron_affinity_eV": 3.99, "gap_at_face_eV": 2.08, "tensile_surface_stress_averaged_over_directions_N_per_m": 0.3, "outer_atoms_move_out_from_slab_middle_A": {"Tl": -0.1}, "moment_within_spheres_of_topmost_atoms_μB": {"Mn": 3.24}, "their_moment_within_spheres_in_the_crystal_μB": {"Mn": 3.28}}, "ground_state": {"method": "r²SCAN+U+rVV10", "program": "dft", "energy_above_hull_meV_per_atom": 0, "magnetic_order": "antiferromagnetic"}, "notes_on_the_results": {"notes": ["A calculation of the band edges in HSE06 failed.", "The values leave out spin–orbit coupling, which takes the crystal's gap from 2.08 to 2.06 eV, and can move both band edges."]}, "run_times": {"this_property": ["The learned potential PET-OMat, first guess at the structure, which DFT may not use (22 atoms): 11 s on 4 vCPUs (AMD EPYC).", "The learned potential PET-OMat, screening and relaxations of candidate slabs, 4 runs (at most 96 atoms): from 2.2 min (1 face) to 15 min (12 faces) on 16 vCPUs, summing to 26 min.", "r²SCAN+U+rVV10 relaxation in a fixed cell, 11 runs (spin-polarised): from 31 s (22 atoms, 60 k-points, 5 steps) to 3.5 min (110 atoms, 6 k-points, cell with vacuum, 6 steps) on 16 vCPUs (AMD EPYC), summing to 19 min.", "r²SCAN+U+rVV10 single point, 21 runs (spin-polarised): from 10 s (22 atoms, 54 k-points) to 15 min (110 atoms, 42 k-points, cell with vacuum) on 16 vCPUs (AMD EPYC), summing to 54 min.", "r²SCAN+U+rVV10 single point with band energies, 5 runs (spin-polarised): from 8 s (22 atoms, 32 k-points, bands at 1 k-point) to 5.2 min (110 atoms, 9 k-points, bands at 17 k-points, cell with vacuum) on 16 vCPUs (AMD EPYC), summing to 16 min.", "HSE06 single point (22 atoms, 32 k-points, spin-polarised): 46 s on 16 vCPUs (AMD EPYC).", "HSE06 single point, unfinished, 2 runs (66 atoms, 4 k-points, spin-polarised, cell with vacuum): 10 to 20 h each on 16 vCPUs (AMD EPYC).", "HSE06 single point (44 atoms, 4 k-points, spin-polarised, cell with vacuum): 25 min on 16 vCPUs (AMD EPYC).", "HSE06 single point (66 atoms, 4 k-points, spin-polarised, cell with vacuum): 76 min on 32 vCPUs (Intel Xeon).", "Together these used 559 vCPU-hours.", "These runs were for 6 cuts of its faces together."]}}